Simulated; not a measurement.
{"formula": "CaCu6Ga4", "space_group": "P-6m2", "property": "electric field gradients and quadrupole couplings", "method": {"name": "r²SCAN", "program": "dft", "known_error": "In our tests on 74 crystals, 83 quadrupole couplings of various elements lay typically 10% from the measured ones, and within 25% four times in five, though small ones can be far off."}, "notes": ["The gradients are for atoms at rest. Vzz is the tensor's principal value of largest size. A coupling is the size of eQVzz/h, for the isotope's tabulated quadrupole moment Q (Stone, IAEA, INDC(NDS)-0833, 2021). A site's number counts its element's sites in the structure's order."], "caution": "Some of these results are doubtful; see the notes after them.", "structure": {"cell": {"a": 6.862, "c": 4.018}, "sites": [["Ca", "1a", 0, 0, 0], ["Cu", "3j", 0.5403, 0.4597, 0], ["Cu", "3k", 0.2104, 0.7896, 0.5], ["Ga", "1c", "1/3", "2/3", 0], ["Ga", "3k", 0.8033, 0.1967, 0.5]], "relaxed_in": "r²SCAN", "starting_structure": "a calculated one from the Alexandria database"}, "values": {"sites": {"Ca": {"Vzz_1e21_V_per_m2": -0.72, "asymmetry": 0.0, "isotope": "43Ca", "quadrupole_coupling_size_MHz": 0.708, "highest_NQR_line_MHz": 0.152}, "Cu1": {"Vzz_1e21_V_per_m2": 0.57, "asymmetry": 0.2, "Vzz_axis": "along c", "isotope": "63Cu", "quadrupole_coupling_size_MHz": 3.04, "highest_NQR_line_MHz": 1.53}, "Cu2": {"Vzz_1e21_V_per_m2": -2.79, "asymmetry": 0.21, "Vzz_axis": "at right angles to c", "isotope": "63Cu", "quadrupole_coupling_size_MHz": 14.8, "highest_NQR_line_MHz": 7.48}, "Ga1": {"Vzz_1e21_V_per_m2": -4.59, "asymmetry": 0.0, "isotope": "69Ga", "quadrupole_coupling_size_MHz": 19.0, "highest_NQR_line_MHz": 9.48}, "Ga2": {"Vzz_1e21_V_per_m2": 3.85, "asymmetry": 0.26, "isotope": "69Ga", "quadrupole_coupling_size_MHz": 15.9, "highest_NQR_line_MHz": 8.05}}}, "ground_state": {"method": "r²SCAN", "program": "dft", "energy_above_hull_meV_per_atom": 61, "magnetic_order": "none"}, "notes_on_the_results": {"notes": ["At Cu1, a coarser mesh of k-points changes the gradient by 11%.", "At Cu2, a coarser mesh of k-points changes the gradient by 5%.", "By Löwdin's projections, Cu1's d orbitals hold 9.72 electrons, and dxy + dx²−y² − (dxz + dyz)/2 − dz² is +0.02, with z along the axis of Vzz; Cu2's d orbitals hold 9.72 electrons, and dxy + dx²−y² − (dxz + dyz)/2 − dz² is +0.02, with z along the axis of Vzz. These counts move charge from anions to cations, so they compare only between sites with like neighbours, and to about 0.03 electron. A positive imbalance makes Vzz more positive, but uneven p orbitals, which aren't counted, often outweigh it.", "At Ca, Ga1 and Ga2, a coarser mesh of k-points may change the gradient by up to a quarter, or by 0.04 × 10²¹ V/m² where it is small."]}, "run_times": {"this_property": ["r²SCAN single point with electric field gradients (11 atoms, 1,600 k-points): 22 s on 16 vCPUs (Intel Xeon).", "r²SCAN single point with electric field gradients (11 atoms, 588 k-points): 45 s on 4 vCPUs (Intel Xeon).", "r²SCAN single point (11 atoms, 768 k-points): 87 s on 4 vCPUs (Intel Xeon).", "Together these used 15 vCPU-minutes."]}}